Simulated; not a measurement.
{"formula": "Cs3W2NCl10", "space_group": "I4/mmm", "property": "relaxed structure and formation energy", "method": {"name": "r²SCAN+U+rVV10 (U = 3 eV on W)", "program": "dft", "known_error": "On oxides and halides with a U in our tests, it missed measured formation enthalpies by 0.03 eV per atom and volumes by 2% on average. Its competing phases and elements may have used any of our builds. Put on one zero, their energies agreed within 0.13 meV per atom in nine of ten, but about one magnetic run in fifty ended in another state."}, "notes": ["A learned potential took the relaxation's first steps, and DFT finished it. No distortion of lower symmetry was looked for, except any that an order of spins or orbitals brings, so the crystal may be unstable against one.", "The values with spin–orbit coupling rest on a further run, with no atom moved and the spins started along c. All the others leave it out.", "The hull is built from a list of measured and predicted phases of these elements, in the same method. Most of those were relaxed by a learned potential and then loosely by DFT, which in a few left the potential's cell as it was.", "The energies of the metals with a U, and of O₂, F₂ and Cl₂, each have a shift that is fitted to measured formation enthalpies.", "A label such as Cs1 counts that element's sites, in the structure's order.", "The formation energy is relative to bcc Cs, W's fitted energy, N₂ molecules and Cl₂'s fitted energy.", "Our list of phases has no other structure of this formula, so none was compared.", "Its gap is called direct or indirect in the zone of the magnetic cell, which is twice as large as the crystal's primitive cell and folds its bands.", "The formation energy isn't corrected for spin–orbit coupling.", "The magnetic orders were compared without spin–orbit coupling, which is strong on W, and can change which is lowest.", "r²SCAN+U+rVV10 can choose the wrong magnetic order, or give one to a crystal that really has none."], "caution": "Some of these results are doubtful; see the notes after them.", "structure": {"cell": {"a": 7.297, "c": 18.044}, "sites": [["Cs", "2a", 0, 0, 0], ["Cs", "4d", 0, 0.5, 0.25], ["W", "4e", 0, 0, 0.3981], ["N", "2b", 0, 0, 0.5], ["Cl", "4e", 0, 0, 0.2574], ["Cl", "16m", 0.2296, 0.2296, 0.3891]], "relaxed_in": "r²SCAN+U+rVV10 (U = 3 eV on W)", "before_relaxation": {"source": "a calculated one, made by putting other elements into a structure from the Materials Project or the Crystallography Open Database and relaxing it with the learned potential PET-OMat", "space_group": "I4/mmm", "cell": {"a": 7.638, "c": 17.89}, "sites": [["Cs", "2a", 0, 0, 0], ["Cs", "4d", 0, 0.5, 0.25], ["W", "4e", 0, 0, 0.397], ["N", "2b", 0, 0, 0.5], ["Cl", "4e", 0, 0, 0.2565], ["Cl", "16m", 0.221, 0.221, 0.3889]]}}, "values": {"formation_energy_eV_per_atom": -1.51, "energy_above_hull_meV_per_atom": 52, "band_gap_eV": 1.43, "gap_is_direct": false, "least_direct_gap_eV": 1.45, "density_g_per_cm3": 3.92, "volume_Å3_per_atom": 30.02, "magnetic_order": "antiferromagnetic", "kind_of_order_is_decided_in_this_method": false, "net_moment_μB_per_formula_unit": 0.0, "band_gap_with_spin_orbit_eV": 1.32, "dimensions_of_bonding": 3, "is_polar": false, "nearest_neighbours_Å": {"W–N": 1.84, "W–Cl": 2.37, "Cs–Cl": 3.43}, "neighbours": {"Cs1": "8 Cl at 3.43 Å [CsCl₈ cube]", "Cs2": "12 Cl (8 at 3.61 and 4 at 3.65 Å) [CsCl₁₂ cuboctahedron]", "W": "1 N at 1.84 Å and 5 Cl (4 at 2.37 and 1 at 2.54 Å) [WNCl₅ octahedron, uneven bonds, angles 86 to 94°]", "N": "2 W at 1.84 Å (180° apart)", "Cl1": "1 W at 2.54 Å and 4 Cs at 3.65 Å", "Cl2": "1 W at 2.37 Å and 3 Cs (1 at 3.43 and 2 at 3.61 Å)"}, "shortest_distances_of_other_pairs_Å": {"W–W": 3.68}, "lowest_mixture_of_other_formulas": [{"formula": "Cs2WCl6", "space_group": "Fm-3m", "share_of_atoms": 0.844, "formation_energy_eV_per_atom": -1.737, "structure_is_from": "the Materials Project"}, {"formula": "WCl3", "space_group": "R-3", "share_of_atoms": 0.083, "formation_energy_eV_per_atom": -1.085}, {"formula": "N2", "share_of_atoms": 0.047}, {"formula": "W2N3", "space_group": "Cm", "share_of_atoms": 0.026, "formation_energy_eV_per_atom": -0.256, "structure_is_from": "the Materials Project"}], "energy_above_that_mixture_meV_per_atom": 52}, "notes_on_the_results": {"notes": ["Through its 1 N and 5 Cl, W shares a corner with 1 W (W–N–W 180°). That count leaves out Cs.", "The magnetic order is undecided, since the lowest states are too close to rank with confidence.", "Occupations of the d shells' natural orbitals, out of 1 for each spin, with U = 3 eV on W: W, majority 0.80 × 2, 0.43, 0.42, 0.25 and minority 0.40, 0.39, 0.22 × 2, 0.20.", "The electrons with a U may settle in several states, and this is the lowest that a search found in this cell.", "The gap in r²SCAN+U+rVV10 may be too narrow, but a U on Mo or W can also open a gap in a crystal that is really a metal."]}, "run_times": {"relaxation_and_ground_state": ["r²SCAN+U+rVV10 single point, 8 runs (spin-polarised): from 13 s (16 atoms, 16 k-points, light settings) to 27 s (32 atoms, 8 k-points, light settings) on 4 vCPUs (Intel Xeon), summing to 2.9 min.", "r²SCAN+U+rVV10 single point, 9 runs (spin-polarised): from 7 s (16 atoms, 4×4×4 k-mesh, light settings) to 88 s (32 atoms, 48 k-points) on 16 vCPUs (Intel Xeon), summing to 4.3 min.", "r²SCAN+U+rVV10 relaxation, 2 runs (spin-polarised): 15 s (32 atoms, 16 k-points, 5 steps) and 19 s (16 atoms, 3×3×3 k-mesh, 6 steps) on 16 vCPUs.", "r²SCAN+U+rVV10 single point (16 atoms, 16 k-points, light settings): 34 s on 4 vCPUs (Intel Xeon).", "r²SCAN+U+rVV10 search for the lowest filling of the orbitals (32 atoms, 4 k-points, spin-polarised, light settings): 6.4 min on 4 vCPUs (Intel Xeon).", "r²SCAN+U+rVV10 single point with band energies, 3 runs (32 atoms, spin-polarised): from 15 s (50 k-points, bands at 11 k-points) to 56 s (50 k-points, bands at 16 k-points) on 16 vCPUs, summing to 98 s.", "r²SCAN+U+rVV10+SOC single point with band energies, 2 runs (32 atoms, 8 k-points): 29 s (with a search for the band edges over many further k-points) and 62 s (bands at 12 k-points) on 16 vCPUs.", "Together these used 2.8 vCPU-hours."]}}